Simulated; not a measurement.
{"formula": "AgAlCr4Se8", "space_group": "F-43m", "property": "magnetic ground state among collinear orders", "method": {"name": "r²SCAN", "program": "dft", "known_error": "On insulators without a U in our tests, it told rightly whether a magnet has a net moment or is an antiferromagnet in 124 of 135, missed measured ordered moments by 0.4 μB on average, and gave an order to 9 of 22 that really have none. Its competing phases and elements may have used one too. Put on one zero, their energies agreed within 0.13 meV per atom in nine of ten, but about one magnetic run in fifty ended in another state."}, "notes": ["The moments are spins alone, and a site's is that within a sphere whose radius is about 0.4 of its atom's shortest bond.", "A label such as Se1 counts that element's sites, in the structure's order."], "caution": "Some of these results are doubtful; see the notes after them.", "values": {"magnetic_order": "ferromagnetic", "kind_of_order_is_decided_in_this_method": true, "net_moment_μB_per_formula_unit": 12.0, "magnetisation_T": 0.46, "site_moments_μB": {"Ag": -0.04, "Cr": 2.93, "Se1": -0.06, "Se2": -0.14}, "list_of_orders": [{"order": "parallel spins", "energy_meV_per_magnetic_atom": 0}, {"order": "spins opposed in none of the Cr–Cr pairs at 3.66 Å and half at 3.87 Å", "energy_meV_per_magnetic_atom": 2.0}, {"order": "spins opposed in none of the Cr–Cr pairs at 3.66 Å and 2/3 at 3.87 Å", "energy_meV_per_magnetic_atom": 2.1}, {"order": "spins opposed in 2/3 of the Cr–Cr pairs at 3.66 Å and none at 3.87 Å", "energy_meV_per_magnetic_atom": 47}]}, "structure": {"cell": {"a": 10.638}, "sites": [["Ag", "4a", 0, 0, 0], ["Al", "4c", 0.25, 0.25, 0.25], ["Cr", "16e", 0.6285, 0.6285, 0.6285], ["Se", "16e", 0.3825, 0.3825, 0.3825], ["Se", "16e", 0.8615, 0.8615, 0.8615]], "relaxed_in": "r²SCAN", "starting_structure": "a calculated one, made by putting other elements into a structure from the Materials Project or the Crystallography Open Database and relaxing it with the learned potential PET-OMat"}, "ground_state": {"method": "r²SCAN", "program": "dft", "energy_above_hull_meV_per_atom": 0}, "notes_on_the_results": {"notes": ["By their coarse meshes of k-points, the list's energies can be several meV off.", "This is the lowest state found from eight collinear starts. The list's distances and energies, per Cr, are from rougher runs with fewer k-points, on the structure relaxed from parallel spins. With the two compared states relaxed and with the full k-points, the best other state lies 1.5 meV per Cr higher. The list leaves out further states, from +47 up.", "Without a U, the gap in r²SCAN of a compound with moments on an open d shell can be several times too narrow."]}}